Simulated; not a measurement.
{"formula": "Rb2PaF7", "space_group": "C2/c", "property": "lattice thermal conductivity", "of": {"temperature_K": 300}, "method": {"name": "the phonons' Boltzmann equation with three-phonon, four-phonon and isotope scattering, and wave-like tunnelling between branches, on forces from r²SCAN", "program": "The DFT code, phono3py 4.13 and FourPhonon 1.3, with our own scripts for the force constants", "known_error": "In our tests near 300 K, some in PBEsol, crystals that were too anharmonic for this method or had imaginary modes came out at 0.3 to 4 times the measured value."}, "notes": ["An element's sites are numbered in the order in which the structure lists them.", "Pa is taken as one isotope, and the defects that radioactive decay leaves in a real crystal, which lower its conductivity, are left out.", "Wavevectors q are in the reciprocal axes of the conventional cell.", "The vibrations are calculated without spin–orbit coupling, which can shift them with such heavy atoms.", "The remaining notes are on the crystal's structure and ground state.", "Few compounds of Pa have been made, so a missing competing phase is likelier than usual.", "Where empty 5f levels set the gap, that in r²SCAN can be far narrower than a hybrid functional's, and we haven't tested it against measurement.", "With spin–orbit coupling a gap in r²SCAN is usually too narrow, so it needn't be nearer the real one than the gap without."], "caution": "Some of these results are doubtful; see the notes after them.", "values": {"conductivity_W_per_m_K": null}, "structure": {"cell": {"a": 14.114, "b": 6.972, "c": 8.208, "beta": 124.75}, "sites": [["Rb", "8f", 0.1723, 0.0093, 0.112], ["Pa", "4e", 0, 0.4733, 0.25], ["F", "4e", 0, 0.1563, 0.25], ["F", "8f", 0.073, 0.3712, 0.0798], ["F", "8f", 0.1102, 0.2864, 0.7911], ["F", "8f", 0.1713, 0.3821, 0.4872]], "relaxed_in": "r²SCAN", "starting_structure": "a measured one from the Crystallography Open Database"}, "ground_state": {"method": "r²SCAN", "program": "dft", "energy_above_hull_meV_per_atom": 0, "magnetic_order": "none"}, "notes_on_the_results": {"notes": ["The conductivity isn't settled, since at 300 K the calculated widths of its phonons are on average 10.9% of their frequencies, and we trust this perturbation theory only up to 8%. The fitted force constants give no imaginary phonon.", "The solution itself came to 0.67 W/(m K), as a mean over directions. That and the figures below may be far off, and count as no values. In our tests, crystals that were too anharmonic mostly came out at 0.4 to 0.9 times their measured conductivities, but CuI at 4 times. The force constants were fitted to the forces in 70 randomly displaced supercells, with Born charges found by perturbation theory with r²SCAN.", "By direction, the solution came to 0.71 W/(m K) along a, 0.49 along b and 0.95 along c, and its principal values are 0.49, 0.56 and 0.95. The lowest lies along b.", "The heat capacity is 2.23 MJ/(m³ K). In displacements as large as classical thermal motion's, the cubic forces are 20% of the harmonic ones. The strongest bonds set that figure, which says little of a loosely held atom. Over all the modes, most of which carry little heat, the phonons' widths are on average 10.9% of their frequencies. Four-phonon collisions make 26% of the scattering of those that carry the heat.", "Half of the heat is carried by phonons below 43 cm⁻¹, and nine tenths below 454, in a spectrum that reaches 541. Half is carried by free paths of over 1.6 nm, in modes that hold 1.7% of the heat capacity. Half is carried by phonons that are faster than 1.7 km/s, and half by those that live longer than 0.85 ps. These medians follow whichever modes still carry the heat, so more scattering can raise them.", "By frequency, in steps of 50 cm⁻¹ from zero, the shares of the heat are 53, 12, 4, 3, 3, 1, 1, 3, 9 and 10%, with 1% above 500. By branch, counted from the lowest at each wavevector, the first 6 carry 14, 20, 19, 2, 1 and 1%, and the other 54 together 43%.", "These are the 8 modes with the largest shares of the heat on this mesh of 378 wavevectors, each with its number of equivalent wavevectors, its frequency, speed and lifetime, and their joint share: branch 3 at q = (0, 1/9, 0), ×2, 18 cm⁻¹, 3.4 km/s, 9.8 ps, 3.0%; branch 3 at q = (0, 0, 1/7), ×2, 25 cm⁻¹, 3.6 km/s, 5.0 ps, 2.6%; branch 3 at q = (1/3, 0, −1/7), ×2, 28 cm⁻¹, 3.4 km/s, 4.2 ps, 2.2%; branch 3 at q = (1/3, 0, 0), ×2, 29 cm⁻¹, 2.7 km/s, 7.1 ps, 2.2%; branch 2 at q = (0, 0, 1/7), ×2, 14 cm⁻¹, 1.9 km/s, 14 ps, 2.1%; branch 2 at q = (1/3, 0, −1/7), ×2, 15 cm⁻¹, 1.9 km/s, 13 ps, 2.1%; branch 3 at q = (1/3, 1/9, −1/7), ×4, 29 cm⁻¹, 3.1 km/s, 2.9 ps, 2.0%; branch 2 at q = (1/3, 1/9, −1/7), ×4, 19 cm⁻¹, 2.1 km/s, 6.3 ps, 2.0%. The modes nearest Γ also stand for the longer waves that the mesh misses, so their shares, and those of the lowest frequencies, depend on the mesh. The four-phonon rates are sampled at random, so the lifetime and share of a mode that is scattered mostly that way can be far off.", "It would be 27% higher without four-phonon scattering, the same with one isotope of each element, and 1% lower by relaxation times, which treat every collision as resisting the flow. Tunnelling between modes gives 52% of it, or 0.35 W/(m K), which is left out of the shares of the heat above. Our own correction for the longest sound waves, which phono3py's mesh samples poorly, gives 5% of the conductivity. In grains of 100 nm, whose walls scatter every phonon, it is 0.65 W/(m K), or 97% as much. That includes 0.35 W/(m K) of tunnelling, which was calculated again with the walls' scattering added to the modes' widths. Of the heat in those grains, tunnelling aside, half is carried below 49 cm⁻¹ and nine tenths below 460, and the lowest three branches carry 49%. With tunnelling, the conductivity within such a grain is 0.69 W/(m K) along a, 0.48 along b and 0.92 along c. Tunnelling isn't calculated again for the mean values without four-phonon scattering and with one isotope of each element, but is held at 0.35 W/(m K).", "By the fitted force constants, the lowest optical mode at Γ is 52 cm⁻¹, with 62% of its kinetic energy on F (20% on F2 and 16% on F1) and 38% on Rb; and the lowest mode of the waves that double the cell, at the zone-boundary point q = (1, 0, 0), is 20 cm⁻¹, with 72% of its kinetic energy on F (24% on F2 and 18% on F1) and 19% on Rb. Under 40 cm⁻¹ the fit can be off by tens of cm⁻¹, and can hide a weak instability. A mode can be low because its atoms are heavy, so these shares needn't show which atom is held most loosely.", "At 300 K its phonons are strongly damped. Heat then also shifts their frequencies, which is left out, and can change the value by a third or more.", "In its harmonic spectrum, by frozen waves, a mode at Γ or on the zone's boundary is too soft, beside the calculation's noise, to be sure of its frequency or that it's real."]}, "run_times": {"this_property": ["Drawing of randomly displaced supercells: 2 s on 4 vCPUs (AMD EPYC).", "r²SCAN single point, 58 runs: from 24 s (80 atoms, 4 k-points) to 62 s (100 atoms, 2×2×2 k-mesh) on 16 vCPUs, summing to 35 min.", "r²SCAN single point, 16 runs: from 39 s to 67 s (both of those: 60 atoms, 4 k-points) on 4 vCPUs (AMD EPYC), summing to 14 min.", "r²SCAN DFPT permittivity and Born charges with their ground state (20 atoms, 30 k-points): 2.2 min on 16 vCPUs (AMD EPYC).", "phono3py and FourPhonon, phonon Boltzmann transport with three-phonon scattering and randomly sampled four-phonon processes, after a fit of force constants to given forces (20 atoms, 378 three-phonon q-points): 7.1 min on 16 vCPUs (AMD EPYC).", "Together these used 13 vCPU-hours."]}}